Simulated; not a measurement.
{"formula": "MnB2", "space_group": "P6/mmm", "property": "relaxed structure and ground state", "method": {"name": "r²SCAN+D4", "program": "dft", "in_general": "The crystal is relaxed with density functional theory in a plane-wave PAW code, using r²SCAN+D4, with spin. That is r²SCAN, a meta-GGA functional, with the D4 correction for dispersion forces. DFT starts from a learned potential's guess (PET-MAD or PET-OMat) where that lies near the starting structure, and from the starting structure too where the guess goes far. A few collinear magnetic orders are tried wherever a moment survives, and the relaxation keeps the starting symmetry unless such an order lowers it. All this is at 0 K, for perfectly ordered crystals, without zero-point energy, spin–orbit coupling or a Hubbard U. D4 adds an attraction between pairs of atoms, whose strength goes by their elements, their numbers of neighbours and their estimated charges, and a term for triples. For many elements the pairs' strength can change abruptly with the number of neighbours, which put steps of up to 40 meV per atom in the energies of their measured crystals as we scaled the cells. Such steps turned up with Be, Na, Mg, K, Ca, Cr, Mn, Fe, Co, Ni, Rb, Sr, Tc, Ru, Pd, In, Sn, Cs, Ba, Eu, Re, Os, Tl and Pb, though seldom with some of them. Smaller ones, of up to about 7 meV per atom, also turned up with some of the other elements, most often Mo and W.", "caveats": ["In our tests, without D4, r²SCAN made most magnetic metals' net moments too large, a few by over half. A weak moment can be several times too large, and even a large one may not be real."]}, "notes": ["In our tests, without D4, r²SCAN made most magnetic metals' net moments too large, a few by over half. A weak moment can be several times too large, and even a large one may not be real.", "The dispersion term of r²SCAN+D4 can change abruptly with an atom's number of neighbours. As we scaled measured crystals' cells, this put steps of up to 36 meV per atom in the energies of some with Mn. We didn't check this crystal or its elements' references for such a step. One could make its cell and energy wrong."], "values": {"volume_Å3_per_atom": 7.77, "density_g_per_cm3": 5.45, "formation_energy_eV_per_atom": -0.371, "band_gap_eV": 0.0, "magnetic_order": "antiferromagnetic", "net_spin_moment_μB_per_formula_unit": 0.0, "largest_atomic_spin_moment_μB": 2.86}, "structure": {"cell": {"a": 2.996, "c": 2.998}, "sites": [["Mn", "1a", 0, 0, 0], ["B", "2d", "1/3", "2/3", 0.5]], "relaxed_in": "r²SCAN+D4", "starting_structure": "a measured one from the Crystallography Open Database", "before_relaxation": {"space_group": "P6/mmm", "cell": {"a": 3.007, "c": 3.037}, "sites": [["Mn", "1a", 0, 0, 0], ["B", "2d", "1/3", "2/3", 0.5]]}}, "measured": ["Measured at an unlisted temperature: a = 3.007 Å and c = 3.037 Å (Acta Chemica Scandinavica, 1960; COD 9015638). The relaxed volume is 2.0% smaller."], "notes_on_the_results": {"notes": ["Relaxed MnB₂: space group P6/mmm, 3 atoms in the primitive cell, 7.77 Å³ per atom, 5.45 g/cm³", "Neighbours: Mn has 12 B at 2.29 Å and 8 Mn at 3.00 Å. B has 3 B at 1.73 Å and 6 Mn at 2.29 Å.", "Formation energy: −0.371 eV per atom, from antiferromagnetic δ-Mn (space group Im-3m, not its usual form) and α-rhombohedral B (space group R-3m).", "Magnetism: antiferromagnetic, with no net moment. Spins are opposed in 1/4 of the Mn–Mn pairs at 3.00 Å and in all at 4.24 Å. The spins form alternating (001) layers, 3.0 Å apart. The moments within atomic spheres, whose radii are about 0.4 of each atom's shortest bond and so grow with it, are Mn ±2.86 μB.", "This is the lowest state found from nine collinear starts. On the structure relaxed from parallel spins, rougher runs with fewer k-points give the states these energies in meV per Mn, by the share of Mn–Mn pairs that are opposed: this order (none at 2.98 Å, all at 3.04 Å and none at 5.16 Å), −205; none at 2.98 Å, half at 3.04 Å and none at 5.16 Å, −79; 1/3 at 2.98 Å, all at 3.04 Å and 2/3 at 5.16 Å, −67; parallel, 0. With each relaxed and with the full k-points, this state lies 213 meV per Mn below parallel spins. The list leaves out further states, from +110 up.", "Band gap (r²SCAN+D4): none, as the valence and conduction bands overlap, by at least 0.65 eV. The density of states at the Fermi level, averaged over about 0.1 eV, is 0.08 per eV per atom."]}, "run_times": {"this_calculation": ["r²SCAN+D4 single point, 11 runs: from 1 s (3 atoms, 12×12×12 k-mesh, light settings) to 30 s (6 atoms, 2,601 k-points, spin-polarised) on 4 vCPUs, summing to 2.3 min.", "r²SCAN+D4 relaxation, 2 runs (spin-polarised): 37 s (6 atoms, 882 k-points, 7 steps) and 87 s (3 atoms, 1,911 k-points, 14 steps) on 4 vCPUs.", "r²SCAN+D4 relaxation, 3 runs (spin-polarised): from 23 s (6 atoms, 800 k-points, 11 steps) to 37 s (6 atoms, 810 k-points, 10 steps) on 16 vCPUs, summing to 86 s.", "r²SCAN+D4 single point with band energies, 2 runs (6 atoms, 2,601 k-points, spin-polarised): 8 s (bands at 330 k-points) and 8 s (bands at 1,047 k-points) on 16 vCPUs (AMD EPYC).", "r²SCAN+D4 single point with band energies, 2 runs (6 atoms, 2,601 k-points, spin-polarised): 29 s (bands at 26 k-points) and 30 s (bands at 33 k-points) on 4 vCPUs (Intel Xeon).", "Together these used 49 vCPU-minutes."]}}